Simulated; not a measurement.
{"formula": "Ti3NbMn2", "space_group": "P4/mmm", "property": "orbital make-up of the electronic states", "method": {"name": "r²SCAN, with Löwdin's projections of the states", "program": "our DFT code", "known_error": "In our tests on 61 crystals, our DFT code and VASP agreed within 0.05 eV on a centre and 1 point on a share nine times in ten, but another choice of orbitals often changes a share by 10 to 60% of itself, and typically moves a centre by 0.1 eV, or by 0.3 for an early metal's d and 0.7 for a metal's p."}, "notes": ["Our DFT code projects the states on free atoms' orbitals, made orthogonal by Löwdin's method, and our own script averages over energy, so counts and shares are approximate.", "A shell's centre is the mean energy of the middle 80% of its filled states, over all its element's atoms, and its marks are the means around their 10% and 90% points. Its count includes its share of the bonds, so a formally empty shell has one too.", "Energies are from the Fermi level, and states are counted down to −12 eV, or −17 for Ti 3d and Nb 4d. A shell may have gaps between its marks, so its centre is a mean and needn't be a level. Weight in a distant band can pull a mark far out, and the centre too.", "Densities of states are of both spins, and are converged to about 5%, except beside narrow peaks and in dips. Those at the Fermi level are averaged over about 0.1 eV, so beside a steep edge they take in its tail.", "The rest of the states lies in shells that aren't named, such as most elements' outer s, or in no orbital, as between the atoms. Most metals' empty p shells aren't projected on, so their neighbours' counts and shares take in part of that weight.", "The remaining notes are on the crystal's structure and ground state.", "r²SCAN can give a metal moments that are too large, or that the real one lacks, and can choose the wrong order."], "caution": "The crystal's structure or ground state is in some doubt; see the notes after the results.", "values": {"filled_shells": {"Ti 3d": {"electrons_per_atom": 2.9, "centre_eV": -1.64, "lower_mark_eV": -3.1, "upper_mark_eV": -0.4}, "Nb 4d": {"electrons_per_atom": 4.5, "centre_eV": -1.62, "lower_mark_eV": -3.2, "upper_mark_eV": -0.3}, "Mn 3d": {"electrons_per_atom": 6.0, "centre_eV": -1.62, "lower_mark_eV": -2.9, "upper_mark_eV": -0.5}}, "states_at_the_fermi_level_per_eV_per_atom": 0.89, "mean_states_per_eV_per_atom_in_ranges_from_the_fermi_level": {"−1.5 to 0 eV": 1.47, "−0.3 to 0 eV": 1.15, "0 to 0.3 eV": 0.75, "0 to 1.5 eV": 0.82}, "shares_at_the_fermi_level_percent": {"Mn 3d": 34, "Ti 3d": 34, "Nb 4d": 18, "the rest": 14}, "states_at_the_fermi_level_per_eV_per_atom_of_its_element": {"Ti 3d": 0.61, "Nb 4d": 0.97, "Mn 3d": 0.92}}, "structure": {"cell": {"a": 3.001, "c": 9.859}, "sites": [["Ti", "1a", 0, 0, 0], ["Ti", "2g", 0, 0, 0.2981], ["Nb", "1d", 0.5, 0.5, 0.5], ["Mn", "2h", 0.5, 0.5, 0.1541]], "relaxed_in": "r²SCAN", "starting_structure": "a calculated one from the Alexandria database"}, "ground_state": {"method": "r²SCAN", "program": "our DFT code", "energy_above_hull_meV_per_atom": 36, "magnetic_order": "ferrimagnetic", "kind_of_order_is_decided_in_this_method": false}, "notes_on_the_results": {"notes": ["Within 1.5 eV of the Fermi level the density of states, per eV and atom and averaged over about 0.1 eV, is highest (1.87) at −1.20 eV. Within 1.5 eV of the Fermi level it is lowest (0.63) at +0.90 eV.", "The remaining notes are on the crystal's structure and ground state.", "The magnetic order is undecided, since the lowest states are too close to rank with confidence."]}, "run_times": {"this_property": ["Our DFT code, r²SCAN single point with density of states (6 atoms, 576 k-points, 3,388-point k-mesh for the density of states, spin-polarised): 26 s on 16 vCPUs (AMD EPYC)."]}}